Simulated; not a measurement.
{"formula": "La2Sc2CBi2", "space_group": "I4/mmm", "property": "magnetic moments under pressure", "method": {"name": "r²SCAN+rVV10, from cells of slightly less and more volume with the shape and atoms relaxed, at 0 K", "program": "dft", "known_error": "In our tests of r²SCAN on three strongly magnetic metals, the net moment's fall with pressure was within 12% of the measured one in two of them, but three times too small in YFe₂, and in 29 crystals whose d ln m/d ln V was 1 or more, another meta-GGA found no magnetic order in half, and typically differed by a factor of two in the rest."}, "notes": ["The values leave out spin–orbit coupling."], "caution": "The crystal's structure or ground state is in some doubt; see the notes after the results.", "values": {"log_moment_slope_with_log_volume": 3.04, "hydrostatic_bulk_modulus_GPa": 71.2}, "structure": {"cell": {"a": 4.63, "c": 16.652}, "sites": [["La", "4e", 0, 0, 0.1616], ["Sc", "4c", 0, 0.5, 0], ["C", "2a", 0, 0, 0], ["Bi", "4e", 0, 0, 0.3699]], "relaxed_in": "r²SCAN+rVV10", "starting_structure": "a calculated one from the Alexandria database"}, "ground_state": {"method": "r²SCAN+rVV10", "program": "dft", "energy_above_hull_meV_per_atom": 0, "magnetic_order": "ferromagnetic", "kind_of_order_is_decided_in_this_method": false}, "notes_on_the_results": {"notes": ["With 2% less and more volume (steps of 0.02 in ln V), and the shape and atoms relaxed, in the same magnetic order, the pressure changes by +1.50 and −1.35 GPa, which is a bulk modulus of 71.2 GPa. Each 1% of volume changes a by 0.30% and c by 0.40%.", "The integral of the spin density's size, which is 0.20 μB per atom, changes by −6.23% when squeezed and by +5.94% when stretched, so d ln m/d ln V is 3.04. The net moment changes by −0.070 and +0.067 μB per formula unit.", "The remaining notes are on the crystal's structure and ground state.", "The magnetic order is undecided, since a rougher run with opposed spins, which are slight within the atomic spheres, ended near or below parallel spins and wasn't followed up. DFT often gives a metal weak moments that the real one lacks, so this one's may not be real."]}, "run_times": {"this_property": ["r²SCAN+rVV10 relaxation in a fixed cell, 5 runs (7 atoms, 512 k-points, spin-polarised): from 12 s (2 steps) to 33 s (4 steps) on 16 vCPUs (AMD EPYC), summing to 1.7 min."]}}